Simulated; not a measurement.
{"formula": "ScMnIn5", "space_group": "P4/mmm", "property": "altermagnetism and spin splitting", "method": {"name": "r²SCAN", "program": "dft", "known_error": "Its classing of a given order agreed with a second analysis for all 137 antiferromagnets in our tests, so it is as sure as the calculated order and structure."}, "notes": ["In the calculated order, spins are opposed in all of the Mn–Mn pairs at 4.64 Å and in none at 6.56 Å. The real crystal's pattern can be another.", "The remaining notes are on the crystal's structure and ground state.", "r²SCAN can give a metal moments that are too large, or that the real one lacks, and can choose the wrong order."], "values": {"is_altermagnet": false, "largest_spin_moment_within_a_sphere_μB": 3.61}, "structure": {"cell": {"a": 4.637, "c": 7.362}, "sites": [["Sc", "1a", 0, 0, 0], ["Mn", "1b", 0, 0, 0.5], ["In", "1c", 0.5, 0.5, 0], ["In", "4i", 0, 0.5, 0.2918]], "relaxed_in": "r²SCAN", "starting_structure": "a calculated one from the Alexandria database"}, "ground_state": {"method": "r²SCAN", "program": "dft", "energy_above_hull_meV_per_atom": 5, "magnetic_order": "antiferromagnetic"}, "notes_on_the_results": {"notes": ["It isn't an altermagnet, since a translation takes one spin's atoms to the other's, which makes the two spins' bands the same at every k-point. None of the orders that were searched is one."]}}